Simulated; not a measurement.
{"formula": "Co4Ni15Ir", "space_group": "P4/mmm", "property": "plasma frequency and Fermi velocity", "method": {"name": "r²SCAN", "program": "The DFT code and BoltzTraP2 26.3.1", "known_error": "In our tests on 28 metals, its plasma frequencies missed the measured ones by 13% in the median and were mostly too high, most of all in the magnets Fe and FeSn, at 1.7 and 2.6 times the measured."}, "notes": ["BoltzTraP2 interpolated the bands from 4212 irreducible k-points. The sums over the Fermi surface are at 300 K, without spin–orbit coupling. The plasma frequency is Drude's, unscreened. All electrons are taken to have one mean free path λ, which isn't calculated. Correlations that make electrons heavier are left out.", "These are the figures of the magnetic order that is given, and can change much with that order.", "The remaining notes are on the crystal's structure and ground state.", "r²SCAN puts the magnetic metals Cr, Fe and Co too low in energy beside many of their compounds, so one that has been made can seem unstable, most of all where that element is among its competing phases.", "The magnetic orders were compared without spin–orbit coupling, which is strong on Ir, and can change which is lowest.", "r²SCAN can give a metal moments that are too large, or that the real one lacks, and can choose the wrong order."], "structure": {"cell": {"a": 3.556, "c": 17.154}, "sites": [["Co", "2g", 0, 0, 0.2053], ["Co", "2g", 0, 0, 0.4015], ["Ni", "1c", 0.5, 0.5, 0], ["Ni", "2e", 0, 0.5, 0.5], ["Ni", "2h", 0.5, 0.5, 0.2043], ["Ni", "2h", 0.5, 0.5, 0.4017], ["Ni", "4i", 0, 0.5, 0.1063], ["Ni", "4i", 0, 0.5, 0.3031], ["Ir", "1a", 0, 0, 0]], "relaxed_in": "r²SCAN", "starting_structure": "a calculated one from the Alexandria database"}, "values": {"plasma_frequency_eV": 4.96, "rms_fermi_velocity_1e5_m_per_s": 3.16, "resistivity_times_mean_free_path_1e-16_ohm_m2": 8.93, "lowest_plasma_frequency_eV": 4.6, "highest_plasma_frequency_eV": 5.13, "resistivity_times_mean_free_path_along_best_axis_1e-16_ohm_m2": 8.27, "resistivity_times_mean_free_path_along_worst_axis_1e-16_ohm_m2": 10.6, "spin_polarisation_of_current_percent": 53}, "ground_state": {"method": "r²SCAN", "program": "dft", "energy_above_hull_meV_per_atom": 30, "magnetic_order": "ferromagnetic"}, "notes_on_the_results": {"notes": ["The plasma frequency is 5.13 eV in the ab plane and 4.60 along c, with a root mean square of 4.96.", "The resistivity times λ is 8.27 × 10⁻¹⁶ Ω m² in the ab plane and 10.6 along c, with a harmonic mean of 8.93.", "The mean plasma frequency is 4.33 eV for the majority spin and 2.41 eV for the minority spin, which add in squares. In these sums the two spins have 0.13 and 0.89 states per eV and atom, with root-mean-square velocities of 7.65 and 1.65 × 10⁵ m/s. With one relaxation time, the current's spin polarisation is 53%, in favour of the majority spin."]}, "run_times": {"this_property": ["r²SCAN single point with band energies, 50 runs (20 atoms, 968 k-points, spin-polarised): from 75 s (bands at 184 k-points) to 5.5 min (bands at 160 k-points) on 16 vCPUs, summing to 2.2 h.", "BoltzTraP2, band interpolation and Boltzmann transport, 5 runs (20 atoms): from 31 s (47 bands, 110 irreducible k-points) to 71 s (47 bands, 1,600 irreducible k-points) on 4 vCPUs (AMD EPYC), summing to 3.6 min.", "BoltzTraP2, band interpolation and Boltzmann transport (20 atoms, 47 bands, 4,212 irreducible k-points): 2.4 min on 32 vCPUs (Intel Xeon).", "Together these used 36 vCPU-hours."]}}